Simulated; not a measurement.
{"formula": "Bi2PdF8", "space_group": "C2/m", "property": "altermagnetism and spin splitting", "method": {"name": "r²SCAN+rVV10", "program": "dft", "known_error": "Its classing of a given order agreed with a second analysis for all 137 antiferromagnets in our tests, so it is as sure as the calculated order and structure."}, "notes": ["The values leave out spin–orbit coupling.", "The remaining notes are on the crystal's structure and ground state.", "Without a U, the gap in r²SCAN+rVV10 of a compound with moments on an open d shell can be several times too narrow.", "r²SCAN+rVV10 can choose the wrong magnetic order, or give one to a crystal that really has none."], "values": {"is_altermagnet": false, "largest_spin_moment_within_a_sphere_μB": 1.43}, "structure": {"cell": {"a": 13.576, "b": 3.68, "c": 5.846, "beta": 103.52}, "sites": [["Bi", "4i", 0.3288, 0, 0.3103], ["Pd", "2a", 0, 0, 0], ["F", "4i", 0.0964, 0, 0.5054], ["F", "4i", 0.1616, 0, 0.9831], ["F", "4i", 0.2907, 0, 0.6677], ["F", "4i", 0.4874, 0, 0.2095]], "relaxed_in": "r²SCAN+rVV10", "starting_structure": "a calculated one from the Alexandria database"}, "ground_state": {"method": "r²SCAN+rVV10", "program": "dft", "energy_above_hull_meV_per_atom": 61, "magnetic_order": "antiferromagnetic"}, "notes_on_the_results": {"notes": ["In the calculated order, spins are opposed in all of the Pd–Pd pairs at 3.68 Å. The real crystal's pattern can be another.", "It isn't an altermagnet, since a translation takes one spin's atoms to the other's, which makes the two spins' bands the same at every k-point. None of the orders that were searched is one."]}}